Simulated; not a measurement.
{"series": "Loss of nPr from M(nPr)3 as a radical, in the gas", "what_changes": "the central atom, M", "about": "These values are gathered from the members' own records, and the series may have further members that aren't given here. A pair of members is compared in the methods that have both. The methods disagree on it if two put it in opposite orders, each by more than any stated margin, and it's otherwise too close to tell if one is within that margin. Signs are counted likewise. A percentage is null where the mean size is within the margin. Agreement between methods doesn't show that they're right.", "quantities": [{"quantity": "the reaction's enthalpy at 298 K, in kJ/mol", "methods_and_checks": [{"for": ["Sc(nPr)3", "Y(nPr)3", "La(nPr)3"], "about": "Single points, in Gaussian bases, on PBE0-D3(BJ) structures, with shared vibrational and spin–orbit terms. CCSD(T) is in a triple-zeta basis, with MP2's correction to quadruple zeta. A member may never have been made. The check that follows covers only the members that are marked as within it. On 30 measured transition metals' bond enthalpies (nearly all to F, Cl or methyl, and none of them to Zr or Hf), ωB97M-V is off by a mean of 18 kJ/mol (4.8%), and passes the marks that were set beforehand."}, {"for": ["B(nPr)3", "Al(nPr)3", "Ga(nPr)3", "In(nPr)3", "P(nPr)3", "As(nPr)3", "Sb(nPr)3", "Bi(nPr)3"], "about": "Single points, in Gaussian bases, on PBE0-D3(BJ) structures, with shared vibrational and spin–orbit terms. CCSD(T) is in a triple-zeta basis, with MP2's correction to quadruple zeta. A member may never have been made. The check that follows covers only the members that are marked as within it. On 36 measured main-group bond enthalpies (nearly all to H, halogens or alkyls, and none of them to Ga or In), ωB97M-V is off by a mean of 10 kJ/mol (3.1%), and passes the marks that were set beforehand."}], "members": [{"member": "Sc(nPr)3", "ωB97M-V": 291.1, "PBE0-D3(BJ)": 277.9, "r²SCAN-D4": 274.0, "ωB97M(2)": 292.4, "CCSD(T)": 306.8}, {"member": "Y(nPr)3", "ωB97M-V": 287.8, "PBE0-D3(BJ)": 263.6, "r²SCAN-D4": 254.8, "ωB97M(2)": 278.4, "CCSD(T)": 284.4}, {"member": "La(nPr)3", "ωB97M-V": 283.7, "PBE0-D3(BJ)": 263.9, "r²SCAN-D4": 251.8, "ωB97M(2)": 273.2, "CCSD(T)": 273.1}, {"member": "B(nPr)3", "ωB97M-V": 421.6, "PBE0-D3(BJ)": 397.5, "r²SCAN-D4": 377.4, "ωB97M(2)": 419.3, "CCSD(T)": 413.4}, {"member": "Al(nPr)3", "ωB97M-V": 339.1, "PBE0-D3(BJ)": 310.2, "r²SCAN-D4": 297.7, "ωB97M(2)": 333.7, "CCSD(T)": 327.7}, {"member": "Ga(nPr)3", "ωB97M-V": 302.3, "PBE0-D3(BJ)": 287.4, "r²SCAN-D4": 273.1, "ωB97M(2)": 306.7, "CCSD(T)": 306.1}, {"member": "In(nPr)3", "ωB97M-V": 252.9, "PBE0-D3(BJ)": 235.7, "r²SCAN-D4": 218.2, "ωB97M(2)": 254.4, "CCSD(T)": 251.6}, {"member": "P(nPr)3", "note": "It's within the check.", "ωB97M-V": 302.5, "PBE0-D3(BJ)": 286.5, "r²SCAN-D4": 266.9, "ωB97M(2)": 305.5, "CCSD(T)": 298.2}, {"member": "As(nPr)3", "note": "It's within the check.", "ωB97M-V": 262.3, "PBE0-D3(BJ)": 255.6, "r²SCAN-D4": 239.1, "ωB97M(2)": 272.8, "CCSD(T)": 266.9}, {"member": "Sb(nPr)3", "note": "It's within the check.", "ωB97M-V": 237.0, "PBE0-D3(BJ)": 229.8, "r²SCAN-D4": 213.3, "ωB97M(2)": 245.3, "CCSD(T)": 240.8}, {"member": "Bi(nPr)3", "ωB97M-V": 201.0, "PBE0-D3(BJ)": 196.5, "r²SCAN-D4": 181.1, "ωB97M(2)": 210.1, "CCSD(T)": 207.6}], "agreement": {"margin": 4.0, "all methods": {"on_each_member's_sign": {"agree": 11, "disagree": 0}, "on_each_pair's_order": {"agree": 49, "disagree": 1, "too_close_to_tell": 5}}, "PBE0-D3(BJ) against ωB97M-V": {"on_each_member's_sign": {"agree": 11, "disagree": 0}, "on_each_pair's_order": {"agree": 52, "disagree": 0, "too_close_to_tell": 3}, "mean_difference": -16.1, "mean_absolute_difference_as_percent_of_the_mean_size": 5.6, "mean_absolute_difference_in_changes_between_members_as_percent_of_their_mean_size": 14.8}, "r²SCAN-D4 against ωB97M-V": {"on_each_member's_sign": {"agree": 11, "disagree": 0}, "on_each_pair's_order": {"agree": 50, "disagree": 1, "too_close_to_tell": 4}, "mean_difference": -30.4, "mean_absolute_difference_as_percent_of_the_mean_size": 10.5, "mean_absolute_difference_in_changes_between_members_as_percent_of_their_mean_size": 16.3}, "ωB97M(2) against ωB97M-V": {"on_each_member's_sign": {"agree": 11, "disagree": 0}, "on_each_pair's_order": {"agree": 52, "disagree": 0, "too_close_to_tell": 3}, "mean_difference": 0.955, "mean_absolute_difference_as_percent_of_the_mean_size": 2.1, "mean_absolute_difference_in_changes_between_members_as_percent_of_their_mean_size": 13.5}, "CCSD(T) against ωB97M-V": {"on_each_member's_sign": {"agree": 11, "disagree": 0}, "on_each_pair's_order": {"agree": 51, "disagree": 1, "too_close_to_tell": 3}, "mean_difference": -0.427, "mean_absolute_difference_as_percent_of_the_mean_size": 2.3, "mean_absolute_difference_in_changes_between_members_as_percent_of_their_mean_size": 15.2}}}, {"quantity": "the length of the bond that breaks, in Å", "methods_and_checks": ["Relaxed in PBE0-D3(BJ), in the DFT code. On 33 measured gas-phase bond lengths, PBE0-D3(BJ) is off by a mean of 0.009 Å (0.5%), and passes the marks that were set beforehand."], "members": [{"member": "Sc(nPr)3", "PBE0-D3(BJ)": 2.189}, {"member": "Y(nPr)3", "PBE0-D3(BJ)": 2.35}, {"member": "La(nPr)3", "PBE0-D3(BJ)": 2.472}, {"member": "B(nPr)3", "PBE0-D3(BJ)": 1.575}, {"member": "Al(nPr)3", "PBE0-D3(BJ)": 1.972}, {"member": "Ga(nPr)3", "PBE0-D3(BJ)": 1.978}, {"member": "In(nPr)3", "PBE0-D3(BJ)": 2.183}, {"member": "P(nPr)3", "PBE0-D3(BJ)": 1.852}, {"member": "As(nPr)3", "PBE0-D3(BJ)": 1.972}, {"member": "Sb(nPr)3", "PBE0-D3(BJ)": 2.172}, {"member": "Bi(nPr)3", "PBE0-D3(BJ)": 2.268}]}]}